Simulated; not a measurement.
{"formula": "Sr7W4O19", "space_group": "C2/m", "property": "refractive index and optical absorption", "method": {"name": "r²SCAN by independent particles, moved to HSE06's gap, without excitons, local fields, phonons or spin–orbit coupling", "program": "dft", "known_error": "In our tests on 54 crystals with direct gaps over 1.2 eV, it missed the refractive index measured below the gap by 3% on average, while Abbe numbers were about a quarter too high, and absorption near the edge was often only half the measured."}, "notes": ["If p, d or f levels of W form a band edge, spin–orbit coupling mixes them, which can brighten a weak or forbidden transition, though not one that parity forbids, and can shrink the spread between polarisations.", "The onsets share the error of HSE06's gap. In our tests on 35 oxides of early transition metals to which it gave over 4 eV, HSE06's gap was always wider than the measured one, mostly an edge of absorption, by 1.0 eV on average.", "Coordinates of k are in the reciprocal axes of the conventional cell.", "The remaining notes are on the crystal's structure and ground state.", "In a wide-gap oxide of Ti, V, Nb, Ta, Mo or W, the gap in r²SCAN is typically 0 to 15% below the measured edge of absorption, by our tests."], "structure": {"cell": {"a": 13.728, "b": 5.597, "c": 10.442, "beta": 98.17}, "sites": [["Sr", "2a", 0, 0, 0], ["Sr", "4i", 0.0829, 0, 0.6615], ["Sr", "4i", 0.2924, 0, 0.9125], ["Sr", "4i", 0.3604, 0, 0.5474], ["W", "4i", 0.1748, 0, 0.2825], ["W", "4i", 0.4638, 0, 0.1808], ["O", "2b", 0, 0.5, 0], ["O", "4i", 0.1007, 0, 0.4277], ["O", "4i", 0.1949, 0, 0.1118], ["O", "4i", 0.4535, 0, 0.3559], ["O", "8j", 0.0713, 0.2598, 0.2149], ["O", "8j", 0.1219, 0.2549, 0.8706], ["O", "8j", 0.2426, 0.2582, 0.6539]], "relaxed_in": "r²SCAN", "starting_structure": "a calculated one from the Materials Project"}, "values": {"refractive_index_at_long_wavelengths": 2.09, "electronic_permittivity": 4.35, "refractive_index_at_589_nm": 2.14, "refractive_index_at_589_nm_by_polarisation": {"at 6° from a": 2.1, "along b": 2.16, "nearly perpendicular to the ab plane": 2.17}, "birefringence_at_long_wavelengths": 0.064, "birefringence_at_589_nm": 0.069, "abbe_number": 27, "onset_of_direct_absorption_at_1_per_μm_eV": 4.33, "onset_above_band_gap_eV": 0.1, "onset_of_direct_absorption_at_10_per_μm_eV": 4.75, "direct_absorption_at_589_nm_per_μm": 0, "efficiency_of_an_ideal_solar_cell_0.5_μm_thick_by_direct_absorption_percent": 0.0}, "ground_state": {"method": "r²SCAN", "program": "dft", "energy_above_hull_meV_per_atom": 4, "magnetic_order": "none"}, "notes_on_the_results": {"notes": ["Every transition is moved up by 1.01 eV, which makes the least direct gap 4.24 eV, as in HSE06. That is also its band gap, to within 0.02 eV.", "The transition across r²SCAN's least direct gap, at the zone-boundary point k = (0, 0, 0.5), is weak: its Kane energy 2|p|²/m is 0.04 eV, as a mean over polarisations. The first transition at that point whose mean Kane energy is 1 eV or more lies 0.78 eV higher.", "Some polarisation reaches 1 per μm at 4.31 eV, and each has done so by 4.42 eV. But they don't all reach it at once until 4.68 eV.", "Up to 11 eV, the mean ε₂, smoothed, has peaks of 5.8 at 6.3 eV and 5.5 at 10.5 eV."]}, "run_times": {"this_property": ["HSE06 single point with band energies (30 atoms, 15 k-points, bands at 6 k-points): 45 s on 16 vCPUs (AMD EPYC).", "r²SCAN single point with independent-particle optics, 2 runs (30 atoms, 50 k-points): 32 s (1 k-point for the optics, 102 empty bands) and 4.3 min (142 empty bands) on 16 vCPUs (AMD EPYC).", "Together these used 89 vCPU-minutes."]}}